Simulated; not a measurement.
{"formula": "AlAsTe", "space_group": "Pca2_1", "property": "orbital make-up of the electronic states", "method": {"name": "r²SCAN, with Löwdin's projections of the states", "program": "our DFT code", "known_error": "In our tests on 61 crystals, our DFT code and VASP agreed within 0.05 eV on a centre and 1 point on a share nine times in ten, but another choice of orbitals often changes a share by 10 to 60% of itself, and typically moves a centre by 0.1 eV, or by 0.3 for an early metal's d and 0.7 for a metal's p."}, "notes": ["Our DFT code projects the states on free atoms' orbitals, made orthogonal by Löwdin's method, and our own script averages over energy, so counts and shares are approximate.", "A shell's centre is the mean energy of the middle 80% of its filled states, over all its element's atoms, and its marks are the means around their 10% and 90% points. Its count includes its share of the bonds, so a formally empty shell has one too.", "Energies are from the valence-band top, and states are counted down to −17 eV. A shell may have gaps between its marks, so its centre is a mean and needn't be a level. Weight in a distant band can pull a mark far out, and the centre too.", "The shares of the highest filled and the lowest empty state are means over any states that are degenerate with them. Those within 0.3 eV can differ, since a flatter band nearby can outweigh that state.", "These states are calculated without spin–orbit coupling, which would split Te 5p."], "caution": "Some of these results are doubtful; see the notes after them.", "values": {"filled_shells": {"Al 3p": {"electrons_per_atom": 1.9, "centre_eV": null, "lower_mark_eV": null, "upper_mark_eV": -1.7}, "As 4s": {"electrons_per_atom": 1.6, "centre_eV": -10.93, "lower_mark_eV": -13.1, "upper_mark_eV": -5.9}, "As 4p": {"electrons_per_atom": 3.6, "centre_eV": -3.19, "lower_mark_eV": -6.6, "upper_mark_eV": -1.0}, "Te 5s": {"electrons_per_atom": 1.7, "centre_eV": -11.54, "lower_mark_eV": -13.3, "upper_mark_eV": -7.0}, "Te 5p": {"electrons_per_atom": 4.1, "centre_eV": -3.24, "lower_mark_eV": -6.5, "upper_mark_eV": -1.0}}, "shares_within_0.3_eV_of_the_valence_band_top_percent": {"Te 5p": 49, "As 4p": 44, "Al 3p": 4, "the rest": 3}, "shares_within_0.3_eV_of_the_conduction_band_bottom_percent": {"Te 5p": 25, "As 4p": 24, "Al 3p": 6, "the rest": 44}, "shares_of_the_highest_filled_state_percent": {"Te 5p": 76, "As 4p": 21, "Al 3p": 1, "the rest": 2}, "shares_of_the_lowest_empty_state_percent": {"Te 5p": 24, "As 4p": 24, "Al 3p": 4, "the rest": 48}}, "structure": {"cell": {"a": 6.513, "b": 6.558, "c": 6.497}, "sites": [["Al", "4a", 0.0191, 0.2137, 0], ["As", "4a", 0.1166, 0.1305, 0.3746], ["Te", "4a", 0.1126, 0.64, 0.1042]], "relaxed_in": "r²SCAN", "starting_structure": "a calculated one from the Alexandria database"}, "ground_state": {"method": "r²SCAN", "program": "our DFT code", "energy_above_hull_meV_per_atom": 97, "magnetic_order": "none"}, "notes_on_the_results": {"notes": ["Part of Al 3p lies far down, among the s bands, which pull its lower mark down to −12.6 eV, and can pull its centre too, which comes out at −5.36 eV, so neither is given as a value.", "The rest of the states lies in shells that aren't named, such as most elements' outer s, or in no orbital, as between the atoms. At the conduction-band bottom it is so large that the named shells are a poor description.", "The remaining notes are on the crystal's structure and ground state.", "Without spin–orbit coupling, a narrow gap in r²SCAN of a compound of Sb, Te, Hg or Tl can be too wide as well as too narrow."]}, "run_times": {"this_property": ["Our DFT code, r²SCAN single point with density of states (12 atoms, 5×5×5 k-mesh, 9×9×9 k-mesh for the density of states): 30 s on 16 vCPUs (AMD EPYC)."]}}